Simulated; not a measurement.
{"formula": "C14H14N4", "space_group": "P-1", "property": "electric field gradients and quadrupole couplings", "method": {"name": "r²SCAN+rVV10", "program": "dft", "known_error": "In our tests on 74 crystals, 83 quadrupole couplings of various elements lay typically 10% from the measured ones, and within 25% four times in five, though small ones can be far off."}, "notes": ["The gradients are for atoms at rest. Vzz is the tensor's principal value of largest size. A coupling is the size of eQVzz/h, for the isotope's tabulated quadrupole moment Q (Stone, IAEA, INDC(NDS)-0833, 2021). A site's number counts its element's sites in the structure's order.", "Our tests had no ²H, and no ¹⁴N in a molecule. Where water or a CH₃, NH₃ or NH₄ group turns, a measured coupling is an average, and can be far smaller.", "The remaining notes are on the crystal's structure and ground state.", "In a crystal of molecules, the gap in r²SCAN+rVV10 was typically 35 to 45% narrower than by G₀W₀ in our tests."], "structure": {"cell": {"a": 5.901, "b": 6.817, "c": 7.754, "alpha": 100.88, "beta": 98.52, "gamma": 106.15}, "sites": [["C", "2i", 0.0058, 0.2663, 0.015], ["C", "2i", 0.0373, 0.1686, 0.7086], ["C", "2i", 0.1066, 0.3618, 0.2066], ["C", "2i", 0.1488, 0.2652, 0.8869], ["C", "2i", 0.2431, 0.8258, 0.0446], ["C", "2i", 0.3375, 0.9176, 0.2262], ["C", "2i", 0.4062, 0.5461, 0.4602], ["H", "2i", -0.0248, 0.3463, 0.2943], ["H", "2i", 0.1444, 0.1609, 0.6064], ["H", "2i", 0.2547, 0.5188, 0.5296], ["H", "2i", 0.3426, 0.3392, 0.925], ["H", "2i", 0.3614, 0.8226, 0.9501], ["H", "2i", 0.4895, 0.7164, 0.4835], ["H", "2i", 0.5311, 0.9892, 0.2772], ["N", "2i", 0.2016, 0.9233, 0.349], ["N", "2i", 0.3301, 0.4573, 0.2688]], "relaxed_in": "r²SCAN+rVV10", "starting_structure": "a measured one from the Crystallography Open Database"}, "values": {"sites": {"C1": {"Vzz_1e21_V_per_m2": 3.33, "asymmetry": 0.27}, "C2": {"Vzz_1e21_V_per_m2": 3.22, "asymmetry": 0.61}, "C3": {"Vzz_1e21_V_per_m2": 3.15, "asymmetry": 0.17}, "C4": {"Vzz_1e21_V_per_m2": 3.2, "asymmetry": 0.08}, "C5": {"Vzz_1e21_V_per_m2": 2.95, "asymmetry": 0.19}, "C6": {"Vzz_1e21_V_per_m2": 3.05, "asymmetry": 0.52}, "C7": {"Vzz_1e21_V_per_m2": 2.13, "asymmetry": 0.55}, "H1": {"Vzz_1e21_V_per_m2": 2.57, "asymmetry": 0.08, "isotope": "2H", "quadrupole_coupling_size_MHz": 0.177, "highest_NQR_line_MHz": 0.137}, "H2": {"Vzz_1e21_V_per_m2": 2.71, "asymmetry": 0.08, "isotope": "2H", "quadrupole_coupling_size_MHz": 0.187, "highest_NQR_line_MHz": 0.144}, "H3": {"Vzz_1e21_V_per_m2": 2.61, "asymmetry": 0.05, "isotope": "2H", "quadrupole_coupling_size_MHz": 0.18, "highest_NQR_line_MHz": 0.138}, "H4": {"Vzz_1e21_V_per_m2": 2.85, "asymmetry": 0.03, "isotope": "2H", "quadrupole_coupling_size_MHz": 0.197, "highest_NQR_line_MHz": 0.149}, "H5": {"Vzz_1e21_V_per_m2": 2.84, "asymmetry": 0.06, "isotope": "2H", "quadrupole_coupling_size_MHz": 0.196, "highest_NQR_line_MHz": 0.15}, "H6": {"Vzz_1e21_V_per_m2": 2.61, "asymmetry": 0.05, "isotope": "2H", "quadrupole_coupling_size_MHz": 0.181, "highest_NQR_line_MHz": 0.138}, "H7": {"Vzz_1e21_V_per_m2": 2.77, "asymmetry": 0.06, "isotope": "2H", "quadrupole_coupling_size_MHz": 0.191, "highest_NQR_line_MHz": 0.146}, "N1": {"Vzz_1e21_V_per_m2": -9.81, "asymmetry": 0.34, "Vzz_axis": "at 58° to its shortest bond (to C)", "isotope": "14N", "quadrupole_coupling_size_MHz": 4.85, "highest_NQR_line_MHz": 4.05}, "N2": {"Vzz_1e21_V_per_m2": -9.5, "asymmetry": 0.37, "Vzz_axis": "at 51° to its shortest bond (to C)", "isotope": "14N", "quadrupole_coupling_size_MHz": 4.7, "highest_NQR_line_MHz": 3.96}}}, "ground_state": {"method": "r²SCAN+rVV10", "program": "dft", "energy_above_hull_meV_per_atom": 230, "magnetic_order": "none"}, "notes_on_the_results": {"notes": ["By Löwdin's projections, N1's p orbital along the axis of Vzz holds 1.62 electrons, and the two across it 1.14 each on average; N2's p orbital along the axis of Vzz holds 1.60 electrons, and the two across it 1.13 each on average. These counts move charge from anions to cations, so they compare only between sites with like neighbours, and to about 0.03 electron. In our tests such counts followed large changes of a gradient, but not always those of about 10%."]}, "run_times": {"this_property": ["r²SCAN+rVV10 single point with electric field gradients (32 atoms, 140 k-points): 15 s on 16 vCPUs (AMD EPYC).", "r²SCAN+rVV10 single point (32 atoms, 140 k-points): 19 s on 16 vCPUs (AMD EPYC).", "Together these used 9.1 vCPU-minutes."]}}